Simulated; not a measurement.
{"material": "amorphous P₀.₉Y₀.₁O₂.₄ on GaN", "family": "amorphous insulators on GaN and silicon carbide", "design": {"channel": "GaN", "host": "P", "guest": "Y", "share": 0.1, "nitrogen": 0}, "what": "one periodic stack of amorphous P₀.₉Y₀.₁O₂.₄ and GaN(0001), with two interfaces", "formula": "Ga120Y3H18N120O86P29", "method": "Quenched from the melt with the learned potential PET-MAD, and partly relaxed in r²SCAN with the channel's inner planes held. The barriers use this stack's line-up, HSE06 edges for the channel, and dielectric-dependent PBE0 edges for the vibrating glass. The channel is two mirrored halves, whose backs are capped with hydrogen and face each other across a gap.", "check_against_measurements": {"summary": "Barriers for holes were compared with 18 photoemission values from three groups, mostly of simple oxides on GaN. A change of insulator within one group's values was 0.63 eV off, against 1.03 eV for predicting no change, but among the metal oxides alone it was hardly better than predicting no change. Barriers for electrons failed the same check (1.6 eV off, no better than no change), and oxynitrides, the interface's own dipole and the other properties are unchecked.", "properties": {"barrier for holes": {"bar": "missed, with an error in a change of 0.63 eV, where 0.5 was allowed and predicting no change gives 1.03", "least_change_taken_as_resolved": "0.65 eV"}}, "failed": {"barrier for electrons": "an error in a change of 1.63 eV, against a bar of 0.50 and 1.60 for predicting no change"}}, "known_limit": "Against 12 measured cases on GaN and SiC, ten of this method's conduction edges were within about 0.8 eV, as often high as low. MgO's was about 3 eV too low, and that of an oxide of Al and Ti 1.5 eV too high. So a change in the barrier for electrons between insulators was no better than predicting none.", "caveats": ["By our own rule, a cell is partly crystallised if its cations' strongest Bragg peak is over half a perfect crystal's. Glassy ones have 0.15 to 0.4 of it, and some lie between.", "The hybrid's gaps of these glasses can miss those of real films by about 2 eV either way. Silica's is 9.9 eV against a measured 8.9 (Afanas'ev and Stesmans, 2000), and MgO's barriers on GaN are 2.3 eV for holes and 0.1 for electrons, against a measured 1.2 and 2.8 (Supardan and colleagues, 2019)."], "quench_ps": 13.8, "partly_crystallised": false, "strongest_bragg_peak_of_the_cations": 0.238, "barriers_ev": {"electrons": 3.803, "holes": 2.083}, "r2scan_gap_at_one_k_point_ev": 1.501, "largest_force_left_ev_angstrom": 0.187, "structure_from_learned_potential": {"lattice_angstrom": [[9.567, 5.524, 0.0], [-9.567, 5.524, 0.0], [0.0, 0.0, 48.381]], "sites_fractional": [["Ga", 0.0008, 0.4972, 0.579], ["Ga", 0.1635, 0.8287, 0.5806], ["Ga", 0.9977, 0.9979, 0.5804], ["Ga", 0.1695, 0.3353, 0.5809], ["Ga", 0.3376, 0.6708, 0.58], ["Ga", 0.3399, 0.1698, 0.5811], ["Ga", 0.4956, 0.4992, 0.5804], ["Ga", 0.6693, 0.8335, 0.5773], ["Ga", 0.5001, 0.9979, 0.5794], ["Ga", 0.6683, 0.3304, 0.5767], ["Ga", 0.8249, 0.6543, 0.5811], ["Ga", 0.8327, 0.1631, 0.5785], ["N", 0.1685, 0.6659, 0.5669], ["N", 0.3308, 0.9978, 0.5677], ["N", 0.1689, 0.1647, 0.5685], ["N", 0.3319, 0.5028, 0.5662], ["N", 0.5024, 0.8338, 0.5657], ["N", 0.5022, 0.3358, 0.5662], ["N", 0.6645, 0.6629, 0.5669], ["N", 0.8363, 0.9993, 0.5646], ["N", 0.6651, 0.1615, 0.5658], ["N", 0.8365, 0.499, 0.5653], ["N", 0.9938, 0.8271, 0.5686], ["N", 0.0008, 0.33, 0.5669], ["Ga", 0.1673, 0.6667, 0.5265], ["Ga", 0.3327, 0.9998, 0.5268], ["Ga", 0.167, 0.1665, 0.5272], ["Ga", 0.3332, 0.5007, 0.5264], ["Ga", 0.5001, 0.8332, 0.5258], ["Ga", 0.4997, 0.334, 0.5261], ["Ga", 0.6663, 0.6655, 0.5264], ["Ga", 0.8341, 0.0001, 0.5254], ["Ga", 0.6665, 0.1654, 0.5257], ["Ga", 0.8345, 0.5008, 0.5257], ["Ga", 0.9987, 0.8323, 0.5272], ["Ga", 0.0006, 0.3329, 0.5264], ["N", 0.0, 0.5, 0.513], ["N", 0.1667, 0.8333, 0.513], ["N", 0.0, 0.0, 0.513], ["N", 0.1667, 0.3333, 0.513], ["N", 0.3333, 0.6667, 0.513], ["N", 0.3333, 0.1667, 0.513], ["N", 0.5, 0.5, 0.513], ["N", 0.6667, 0.8333, 0.513], ["N", 0.5, 0.0, 0.513], ["N", 0.6667, 0.3333, 0.513], ["N", 0.8333, 0.6667, 0.513], ["N", 0.8333, 0.1667, 0.513], ["Ga", 0.0, 0.5, 0.4726], ["Ga", 0.1667, 0.8333, 0.4726], ["Ga", 0.0, 0.0, 0.4726], ["Ga", 0.1667, 0.3333, 0.4726], ["Ga", 0.3333, 0.6667, 0.4726], ["Ga", 0.3333, 0.1667, 0.4726], ["Ga", 0.5, 0.5, 0.4726], ["Ga", 0.6667, 0.8333, 0.4726], ["Ga", 0.5, 0.0, 0.4726], ["Ga", 0.6667, 0.3333, 0.4726], ["Ga", 0.8333, 0.6667, 0.4726], ["Ga", 0.8333, 0.1667, 0.4726], ["N", 0.1667, 0.6667, 0.4593], ["N", 0.3333, 1.0, 0.4593], ["N", 0.1667, 0.1667, 0.4593], ["N", 0.3333, 0.5, 0.4593], ["N", 0.5, 0.8333, 0.4593], ["N", 0.5, 0.3333, 0.4593], ["N", 0.6667, 0.6667, 0.4593], ["N", 0.8333, 1.0, 0.4593], ["N", 0.6667, 0.1667, 0.4593], ["N", 0.8333, 0.5, 0.4593], ["N", 0.0, 0.8333, 0.4593], ["N", 1.0, 0.3333, 0.4593], ["Ga", 0.1667, 0.6667, 0.4189], ["Ga", 0.3333, 1.0, 0.4189], ["Ga", 0.1667, 0.1667, 0.4189], ["Ga", 0.3333, 0.5, 0.4189], ["Ga", 0.5, 0.8333, 0.4189], ["Ga", 0.5, 0.3333, 0.4189], ["Ga", 0.6667, 0.6667, 0.4189], ["Ga", 0.8333, 1.0, 0.4189], ["Ga", 0.6667, 0.1667, 0.4189], ["Ga", 0.8333, 0.5, 0.4189], ["Ga", 0.0, 0.8333, 0.4189], ["Ga", 1.0, 0.3333, 0.4189], ["N", 0.0, 0.5, 0.4057], ["N", 0.1667, 0.8333, 0.4057], ["N", 0.0, 0.0, 0.4057], ["N", 0.1667, 0.3333, 0.4057], ["N", 0.3333, 0.6667, 0.4057], ["N", 0.3333, 0.1667, 0.4057], ["N", 0.5, 0.5, 0.4057], ["N", 0.6667, 0.8333, 0.4057], ["N", 0.5, 0.0, 0.4057], ["N", 0.6667, 0.3333, 0.4057], ["N", 0.8333, 0.6667, 0.4057], ["N", 0.8333, 0.1667, 0.4057], ["Ga", 0.0, 0.5, 0.3652], ["Ga", 0.1667, 0.8333, 0.3652], ["Ga", 0.0, 0.0, 0.3652], ["Ga", 0.1667, 0.3333, 0.3652], ["Ga", 0.3333, 0.6667, 0.3652], ["Ga", 0.3333, 0.1667, 0.3652], ["Ga", 0.5, 0.5, 0.3652], ["Ga", 0.6667, 0.8333, 0.3652], ["Ga", 0.5, 0.0, 0.3652], ["Ga", 0.6667, 0.3333, 0.3652], ["Ga", 0.8333, 0.6667, 0.3652], ["Ga", 0.8333, 0.1667, 0.3652], ["N", 0.1667, 0.6667, 0.352], ["N", 0.3333, 1.0, 0.352], ["N", 0.1667, 0.1667, 0.352], ["N", 0.3333, 0.5, 0.352], ["N", 0.5, 0.8333, 0.352], ["N", 0.5, 0.3333, 0.352], ["N", 0.6667, 0.6667, 0.352], ["N", 0.8333, 1.0, 0.352], ["N", 0.6667, 0.1667, 0.352], ["N", 0.8333, 0.5, 0.352], ["N", 0.0, 0.8333, 0.352], ["N", 1.0, 0.3333, 0.352], ["H", 0.3333, 1.0, 0.3309], ["H", 0.1667, 0.1667, 0.3309], ["H", 0.3333, 0.5, 0.3309], ["H", 0.5, 0.8333, 0.3309], ["H", 0.6667, 0.6667, 0.3309], ["H", 0.6667, 0.1667, 0.3309], ["H", 0.8333, 0.5, 0.3309], ["H", 0.0, 0.8333, 0.3309], ["H", 1.0, 0.3333, 0.3309], ["Ga", 0.993, 0.4968, 0.0018], ["Ga", 0.1697, 0.8356, 0.0003], ["Ga", 0.0065, 0.0048, 0.0018], ["Ga", 0.1629, 0.3334, 0.0027], ["Ga", 0.3263, 0.67, 0.999], ["Ga", 0.3343, 0.168, 0.0001], ["Ga", 0.4986, 0.51, 0.9993], ["Ga", 0.6721, 0.8534, 0.9989], ["Ga", 0.5172, 0.006, 0.9978], ["Ga", 0.669, 0.3394, 0.0006], ["Ga", 0.8343, 0.6682, 0.0003], ["Ga", 0.818, 0.1486, 0.0006], ["N", 0.161, 0.6646, 0.0135], ["N", 0.338, 0.0024, 0.0125], ["N", 0.1711, 0.1702, 0.0151], ["N", 0.3297, 0.5046, 0.0126], ["N", 0.4932, 0.8298, 0.0128], ["N", 0.4999, 0.3408, 0.0114], ["N", 0.6683, 0.6769, 0.0111], ["N", 0.8437, 0.0002, 0.0156], ["N", 0.6669, 0.175, 0.0142], ["N", 0.8312, 0.5035, 0.0153], ["N", 0.0025, 0.8353, 0.0124], ["N", 0.9902, 0.3258, 0.0125], ["Ga", 0.1665, 0.6667, 0.0537], ["Ga", 0.3346, 0.0005, 0.0528], ["Ga", 0.1673, 0.1666, 0.0545], ["Ga", 0.3334, 0.5015, 0.0535], ["Ga", 0.499, 0.8332, 0.0531], ["Ga", 0.5, 0.3343, 0.0529], ["Ga", 0.6674, 0.6689, 0.0527], ["Ga", 0.8345, 0.9998, 0.0547], ["Ga", 0.6662, 0.1674, 0.0538], ["Ga", 0.8328, 0.5002, 0.0545], ["Ga", 0.0005, 0.8334, 0.0534], ["Ga", 0.9976, 0.3316, 0.0535], ["N", 0.0, 0.5, 0.0669], ["N", 0.1667, 0.8333, 0.0669], ["N", 0.0, 0.0, 0.0669], ["N", 0.1667, 0.3333, 0.0669], ["N", 0.3333, 0.6667, 0.0669], ["N", 0.3333, 0.1667, 0.0669], ["N", 0.5, 0.5, 0.0669], ["N", 0.6667, 0.8333, 0.0669], ["N", 0.5, 0.0, 0.0669], ["N", 0.6667, 0.3333, 0.0669], ["N", 0.8333, 0.6667, 0.0669], ["N", 0.8333, 0.1667, 0.0669], ["Ga", 0.0, 0.5, 0.1074], ["Ga", 0.1667, 0.8333, 0.1074], ["Ga", 0.0, 0.0, 0.1074], ["Ga", 0.1667, 0.3333, 0.1074], ["Ga", 0.3333, 0.6667, 0.1074], ["Ga", 0.3333, 0.1667, 0.1074], ["Ga", 0.5, 0.5, 0.1074], ["Ga", 0.6667, 0.8333, 0.1074], ["Ga", 0.5, 0.0, 0.1074], ["Ga", 0.6667, 0.3333, 0.1074], ["Ga", 0.8333, 0.6667, 0.1074], ["Ga", 0.8333, 0.1667, 0.1074], ["N", 0.1667, 0.6667, 0.1206], ["N", 0.3333, 1.0, 0.1206], ["N", 0.1667, 0.1667, 0.1206], ["N", 0.3333, 0.5, 0.1206], ["N", 0.5, 0.8333, 0.1206], ["N", 0.5, 0.3333, 0.1206], ["N", 0.6667, 0.6667, 0.1206], ["N", 0.8333, 1.0, 0.1206], ["N", 0.6667, 0.1667, 0.1206], ["N", 0.8333, 0.5, 0.1206], ["N", 0.0, 0.8333, 0.1206], ["N", 1.0, 0.3333, 0.1206], ["Ga", 0.1667, 0.6667, 0.161], ["Ga", 0.3333, 1.0, 0.161], ["Ga", 0.1667, 0.1667, 0.161], ["Ga", 0.3333, 0.5, 0.161], ["Ga", 0.5, 0.8333, 0.161], ["Ga", 0.5, 0.3333, 0.161], ["Ga", 0.6667, 0.6667, 0.161], ["Ga", 0.8333, 1.0, 0.161], ["Ga", 0.6667, 0.1667, 0.161], ["Ga", 0.8333, 0.5, 0.161], ["Ga", 0.0, 0.8333, 0.161], ["Ga", 1.0, 0.3333, 0.161], ["N", 0.0, 0.5, 0.1743], ["N", 0.1667, 0.8333, 0.1743], ["N", 0.0, 0.0, 0.1743], ["N", 0.1667, 0.3333, 0.1743], ["N", 0.3333, 0.6667, 0.1743], ["N", 0.3333, 0.1667, 0.1743], ["N", 0.5, 0.5, 0.1743], ["N", 0.6667, 0.8333, 0.1743], ["N", 0.5, 0.0, 0.1743], ["N", 0.6667, 0.3333, 0.1743], ["N", 0.8333, 0.6667, 0.1743], ["N", 0.8333, 0.1667, 0.1743], ["Ga", 0.0, 0.5, 0.2147], ["Ga", 0.1667, 0.8333, 0.2147], ["Ga", 0.0, 0.0, 0.2147], ["Ga", 0.1667, 0.3333, 0.2147], ["Ga", 0.3333, 0.6667, 0.2147], ["Ga", 0.3333, 0.1667, 0.2147], ["Ga", 0.5, 0.5, 0.2147], ["Ga", 0.6667, 0.8333, 0.2147], ["Ga", 0.5, 0.0, 0.2147], ["Ga", 0.6667, 0.3333, 0.2147], ["Ga", 0.8333, 0.6667, 0.2147], ["Ga", 0.8333, 0.1667, 0.2147], ["N", 0.1667, 0.6667, 0.228], ["N", 0.3333, 1.0, 0.228], ["N", 0.1667, 0.1667, 0.228], ["N", 0.3333, 0.5, 0.228], ["N", 0.5, 0.8333, 0.228], ["N", 0.5, 0.3333, 0.228], ["N", 0.6667, 0.6667, 0.228], ["N", 0.8333, 1.0, 0.228], ["N", 0.6667, 0.1667, 0.228], ["N", 0.8333, 0.5, 0.228], ["N", 0.0, 0.8333, 0.228], ["N", 1.0, 0.3333, 0.228], ["H", 0.3333, 1.0, 0.249], ["H", 0.1667, 0.1667, 0.249], ["H", 0.3333, 0.5, 0.249], ["H", 0.5, 0.8333, 0.249], ["H", 0.6667, 0.6667, 0.249], ["H", 0.6667, 0.1667, 0.249], ["H", 0.8333, 0.5, 0.249], ["H", 0.0, 0.8333, 0.249], ["H", 1.0, 0.3333, 0.249], ["O", 0.731, 0.9161, 0.7499], ["O", 0.114, 0.4383, 0.8949], ["P", 0.7552, 0.0249, 0.7286], ["O", 0.1056, 0.9987, 0.8907], ["Y", 0.6956, 0.9051, 0.9076], ["O", 0.5383, 0.8628, 0.6574], ["O", 0.3468, 0.4396, 0.8926], ["P", 0.5042, 0.9906, 0.8524], ["O", 0.4774, 0.586, 0.8052], ["O", 0.8053, 0.3534, 0.7488], ["O", 0.0292, 0.0465, 0.9632], ["O", 0.0924, 0.862, 0.6663], ["O", 0.6957, 0.2968, 0.8835], ["O", 0.0023, 0.492, 0.6163], ["P", 0.7486, 0.6872, 0.8599], ["O", 0.6646, 0.9343, 0.7016], ["O", 0.0152, 0.456, 0.8413], ["O", 0.093, 0.635, 0.6583], ["O", 0.235, 0.6545, 0.82], ["P", 0.151, 0.4944, 0.8286], ["P", 0.2133, 0.7783, 0.8326], ["O", 0.6216, 0.0821, 0.832], ["O", 0.1443, 0.8165, 0.8094], ["O", 0.1326, 0.2342, 0.8738], ["P", 0.1469, 0.0992, 0.765], ["O", 0.2474, 0.4709, 0.8504], ["P", 0.1599, 0.1827, 0.9543], ["O", 0.3066, 0.7035, 0.9606], ["O", 0.7056, 0.3253, 0.6135], ["P", 0.826, 0.9936, 0.6263], ["O", 0.147, 0.7376, 0.86], ["O", 0.1429, 0.6807, 0.9198], ["O", 0.5418, 0.9124, 0.8719], ["O", 0.5434, 0.2186, 0.7563], ["P", 0.7217, 0.4416, 0.6328], ["O", 0.703, 0.3678, 0.9626], ["O", 0.6487, 0.0851, 0.7378], ["P", 0.5458, 0.2206, 0.8881], ["O", 0.3279, 0.5345, 0.6569], ["O", 0.1423, 0.0358, 0.7946], ["P", 0.4288, 0.853, 0.6356], ["O", 0.334, 0.3117, 0.6528], ["O", 0.1621, 0.2002, 0.9222], ["O", 0.5915, 0.6039, 0.76], ["P", 0.2354, 0.7659, 0.9428], ["O", 0.8022, 0.0314, 0.8086], ["P", 0.8397, 0.4984, 0.9523], ["O", 0.4127, 0.1425, 0.6684], ["O", 0.4683, 0.3094, 0.8842], ["P", 0.4432, 0.2212, 0.7789], ["O", 0.9625, 0.997, 0.6187], ["O", 0.0645, 0.0103, 0.7428], ["O", 0.1598, 0.4104, 0.8042], ["P", 0.0383, 0.8909, 0.8097], ["O", 0.1724, 0.8317, 0.9617], ["O", 0.919, 0.0716, 0.9022], ["O", 0.4602, 0.499, 0.6171], ["Y", 0.9821, 0.5591, 0.886], ["O", 0.7568, 0.7852, 0.8823], ["O", 0.2951, 0.1847, 0.9624], ["P", 0.1681, 0.3814, 0.771], ["O", 0.5728, 0.5494, 0.8652], ["O", 0.8421, 0.6315, 0.9632], ["O", 0.554, 0.8976, 0.7945], ["P", 0.6714, 0.036, 0.8035], ["O", 0.5834, 0.3858, 0.6489], ["O", 0.6775, 0.1282, 0.669], ["O", 0.8924, 0.1393, 0.7214], ["O", 0.0004, 0.3726, 0.6622], ["P", 0.0656, 0.1019, 0.8971], ["O", 0.3113, 0.1818, 0.7598], ["P", 0.6892, 0.218, 0.7555], ["O", 0.6856, 0.0026, 0.9765], ["O", 0.4967, 0.9839, 0.6176], ["O", 0.9669, 0.4906, 0.964], ["O", 0.4792, 0.1556, 0.9168], ["O", 0.8382, 0.4735, 0.6541], ["O", 0.8326, 0.6162, 0.8653], ["O", 0.7003, 0.1694, 0.7865], ["P", 0.5576, 0.6402, 0.9375], ["O", 0.3137, 0.8518, 0.6541], ["P", 0.329, 0.4376, 0.6367], ["O", 0.1569, 0.3122, 0.9646], ["P", 0.4253, 0.2418, 0.6476], ["O", 0.3994, 0.1916, 0.6171], ["O", 0.4767, 0.5481, 0.9618], ["P", 0.4948, 0.0395, 0.9343], ["O", 0.1967, 0.3581, 0.6179], ["O", 0.4824, 0.0727, 0.9639], ["O", 0.4251, 0.1377, 0.8034], ["O", 0.8003, 0.9853, 0.6582], ["P", 0.9894, 0.4811, 0.6479], ["P", 0.1979, 0.393, 0.8792], ["O", 0.3693, 0.9007, 0.8347], ["O", 0.7308, 0.7242, 0.8314], ["P", 0.4971, 0.4616, 0.8897], ["Y", 0.7063, 0.7973, 0.7886], ["O", 0.1125, 0.2202, 0.7731], ["O", 0.9216, 0.808, 0.7902], ["O", 0.4887, 0.6922, 0.9176], ["O", 0.6241, 0.0467, 0.9236], ["O", 0.0956, 0.4326, 0.7544], ["O", 0.3282, 0.4445, 0.7647], ["O", 0.8268, 0.1249, 0.6158], ["O", 0.758, 0.5761, 0.6168], ["O", 0.8451, 0.5005, 0.9213], ["O", 0.7005, 0.8587, 0.6149], ["P", 0.4782, 0.5121, 0.7796], ["P", 0.1477, 0.793, 0.6494], ["O", 0.3633, 0.8975, 0.9261], ["O", 0.6994, 0.7628, 0.9446], ["O", 0.1333, 0.7977, 0.6177], ["O", 0.3693, 0.723, 0.6176], ["O", 0.5694, 0.5157, 0.9177], ["P", 0.6712, 0.9952, 0.6722], ["O", 0.024, 0.9176, 0.8387], ["O", 0.4632, 0.0951, 0.867], ["O", 0.4935, 0.3783, 0.7868]]}, "structure_after_r2scan": {"lattice_angstrom": [[9.567, 5.524, 0.0], [-9.567, 5.524, 0.0], [0.0, 0.0, 48.381]], "sites_fractional": [["Ga", 0.0011, 0.4993, 0.5794], ["Ga", 0.1641, 0.8306, 0.5807], ["Ga", 0.9988, 0.9995, 0.5804], ["Ga", 0.1701, 0.3369, 0.5809], ["Ga", 0.338, 0.6729, 0.5799], ["Ga", 0.34, 0.1709, 0.5813], ["Ga", 0.4953, 0.5011, 0.5806], ["Ga", 0.67, 0.8349, 0.5772], ["Ga", 0.5007, 0.9995, 0.5797], ["Ga", 0.6687, 0.3322, 0.577], ["Ga", 0.825, 0.6558, 0.5807], ["Ga", 0.8331, 0.1645, 0.5787], ["N", 0.1688, 0.6678, 0.567], ["N", 0.3321, 0.9998, 0.5678], ["N", 0.1695, 0.1665, 0.5685], ["N", 0.332, 0.5046, 0.5662], ["N", 0.5034, 0.836, 0.5657], ["N", 0.5023, 0.3375, 0.5665], ["N", 0.6643, 0.6642, 0.5668], ["N", 0.8373, 0.0014, 0.5646], ["N", 0.666, 0.1635, 0.5661], ["N", 0.8367, 0.5, 0.5653], ["N", 0.9944, 0.8285, 0.5686], ["N", 0.001, 0.3322, 0.5673], ["Ga", 0.1674, 0.667, 0.5266], ["Ga", 0.333, 0.0002, 0.527], ["Ga", 0.1672, 0.1667, 0.5272], ["Ga", 0.3332, 0.501, 0.5264], ["Ga", 0.5002, 0.8336, 0.5259], ["Ga", 0.4998, 0.3343, 0.5263], ["Ga", 0.6662, 0.6656, 0.5265], ["Ga", 0.8343, 0.0004, 0.5254], ["Ga", 0.6665, 0.1655, 0.5259], ["Ga", 0.8344, 0.5008, 0.5258], ["Ga", 0.9987, 0.8324, 0.5272], ["Ga", 0.0006, 0.3334, 0.5267], ["N", 0.0, 0.5, 0.513], ["N", 0.1667, 0.8333, 0.513], ["N", 0.0, 0.0, 0.513], ["N", 0.1667, 0.3333, 0.513], ["N", 0.3333, 0.6667, 0.513], ["N", 0.3333, 0.1667, 0.513], ["N", 0.5, 0.5, 0.513], ["N", 0.6667, 0.8333, 0.513], ["N", 0.5, 0.0, 0.513], ["N", 0.6667, 0.3333, 0.513], ["N", 0.8333, 0.6667, 0.513], ["N", 0.8333, 0.1667, 0.513], ["Ga", 0.0, 0.5, 0.4726], ["Ga", 0.1667, 0.8333, 0.4726], ["Ga", 0.0, 0.0, 0.4726], ["Ga", 0.1667, 0.3333, 0.4726], ["Ga", 0.3333, 0.6667, 0.4726], ["Ga", 0.3333, 0.1667, 0.4726], ["Ga", 0.5, 0.5, 0.4726], ["Ga", 0.6667, 0.8333, 0.4726], ["Ga", 0.5, 0.0, 0.4726], ["Ga", 0.6667, 0.3333, 0.4726], ["Ga", 0.8333, 0.6667, 0.4726], ["Ga", 0.8333, 0.1667, 0.4726], ["N", 0.1667, 0.6667, 0.4593], ["N", 0.3333, 1.0, 0.4593], ["N", 0.1667, 0.1667, 0.4593], ["N", 0.3333, 0.5, 0.4593], ["N", 0.5, 0.8333, 0.4593], ["N", 0.5, 0.3333, 0.4593], ["N", 0.6667, 0.6667, 0.4593], ["N", 0.8333, 1.0, 0.4593], ["N", 0.6667, 0.1667, 0.4593], ["N", 0.8333, 0.5, 0.4593], ["N", 0.0, 0.8333, 0.4593], ["N", 1.0, 0.3333, 0.4593], ["Ga", 0.1667, 0.6667, 0.4189], ["Ga", 0.3333, 1.0, 0.4189], ["Ga", 0.1667, 0.1667, 0.4189], ["Ga", 0.3333, 0.5, 0.4189], ["Ga", 0.5, 0.8333, 0.4189], ["Ga", 0.5, 0.3333, 0.4189], ["Ga", 0.6667, 0.6667, 0.4189], ["Ga", 0.8333, 1.0, 0.4189], ["Ga", 0.6667, 0.1667, 0.4189], ["Ga", 0.8333, 0.5, 0.4189], ["Ga", 0.0, 0.8333, 0.4189], ["Ga", 1.0, 0.3333, 0.4189], ["N", 0.0, 0.5, 0.4057], ["N", 0.1667, 0.8333, 0.4057], ["N", 0.0, 0.0, 0.4057], ["N", 0.1667, 0.3333, 0.4057], ["N", 0.3333, 0.6667, 0.4057], ["N", 0.3333, 0.1667, 0.4057], ["N", 0.5, 0.5, 0.4057], ["N", 0.6667, 0.8333, 0.4057], ["N", 0.5, 0.0, 0.4057], ["N", 0.6667, 0.3333, 0.4057], ["N", 0.8333, 0.6667, 0.4057], ["N", 0.8333, 0.1667, 0.4057], ["Ga", 0.0, 0.5, 0.3652], ["Ga", 0.1667, 0.8333, 0.3652], ["Ga", 0.0, 0.0, 0.3652], ["Ga", 0.1667, 0.3333, 0.3652], ["Ga", 0.3333, 0.6667, 0.3652], ["Ga", 0.3333, 0.1667, 0.3652], ["Ga", 0.5, 0.5, 0.3652], ["Ga", 0.6667, 0.8333, 0.3652], ["Ga", 0.5, 0.0, 0.3652], ["Ga", 0.6667, 0.3333, 0.3652], ["Ga", 0.8333, 0.6667, 0.3652], ["Ga", 0.8333, 0.1667, 0.3652], ["N", 0.1667, 0.6667, 0.352], ["N", 0.3333, 1.0, 0.352], ["N", 0.1667, 0.1667, 0.352], ["N", 0.3333, 0.5, 0.352], ["N", 0.5, 0.8333, 0.352], ["N", 0.5, 0.3333, 0.352], ["N", 0.6667, 0.6667, 0.352], ["N", 0.8333, 1.0, 0.352], ["N", 0.6667, 0.1667, 0.352], ["N", 0.8333, 0.5, 0.352], ["N", 0.0, 0.8333, 0.352], ["N", 1.0, 0.3333, 0.352], ["H", 0.3333, 1.0, 0.3309], ["H", 0.1667, 0.1667, 0.3309], ["H", 0.3333, 0.5, 0.3309], ["H", 0.5, 0.8333, 0.3309], ["H", 0.6667, 0.6667, 0.3309], ["H", 0.6667, 0.1667, 0.3309], ["H", 0.8333, 0.5, 0.3309], ["H", 0.0, 0.8333, 0.3309], ["H", 1.0, 0.3333, 0.3309], ["Ga", 0.993, 0.4946, 0.0018], ["Ga", 0.1698, 0.833, 0.9998], ["Ga", 0.006, 0.0031, 0.0019], ["Ga", 0.1636, 0.3316, 0.0024], ["Ga", 0.3264, 0.6677, 0.9992], ["Ga", 0.334, 0.1661, 0.9999], ["Ga", 0.4993, 0.5081, 0.9991], ["Ga", 0.6727, 0.8523, 0.9994], ["Ga", 0.5161, 0.0034, 0.998], ["Ga", 0.6688, 0.3372, 0.0006], ["Ga", 0.8348, 0.666, 0.9999], ["Ga", 0.8186, 0.1468, 0.0002], ["N", 0.1611, 0.6628, 0.0135], ["N", 0.3373, 0.0006, 0.0123], ["N", 0.1714, 0.1687, 0.015], ["N", 0.3305, 0.5029, 0.0125], ["N", 0.4934, 0.8284, 0.013], ["N", 0.4998, 0.339, 0.0113], ["N", 0.669, 0.6754, 0.0108], ["N", 0.8443, 0.9994, 0.016], ["N", 0.6669, 0.1726, 0.0141], ["N", 0.8312, 0.5015, 0.0153], ["N", 0.0029, 0.8334, 0.0122], ["N", 0.9912, 0.3243, 0.0124], ["Ga", 0.1663, 0.6666, 0.0537], ["Ga", 0.3343, 0.0002, 0.0528], ["Ga", 0.1673, 0.1665, 0.0545], ["Ga", 0.3334, 0.5013, 0.0534], ["Ga", 0.4988, 0.8331, 0.0533], ["Ga", 0.4999, 0.334, 0.0529], ["Ga", 0.6675, 0.6688, 0.0526], ["Ga", 0.8347, 1.0, 0.0549], ["Ga", 0.6663, 0.1672, 0.0538], ["Ga", 0.8329, 0.5, 0.0545], ["Ga", 0.0005, 0.8332, 0.0533], ["Ga", 0.9977, 0.3312, 0.0534], ["N", 0.0, 0.5, 0.0669], ["N", 0.1667, 0.8333, 0.0669], ["N", 0.0, 0.0, 0.0669], ["N", 0.1667, 0.3333, 0.0669], ["N", 0.3333, 0.6667, 0.0669], ["N", 0.3333, 0.1667, 0.0669], ["N", 0.5, 0.5, 0.0669], ["N", 0.6667, 0.8333, 0.0669], ["N", 0.5, 0.0, 0.0669], ["N", 0.6667, 0.3333, 0.0669], ["N", 0.8333, 0.6667, 0.0669], ["N", 0.8333, 0.1667, 0.0669], ["Ga", 0.0, 0.5, 0.1074], ["Ga", 0.1667, 0.8333, 0.1074], ["Ga", 0.0, 0.0, 0.1074], ["Ga", 0.1667, 0.3333, 0.1074], ["Ga", 0.3333, 0.6667, 0.1074], ["Ga", 0.3333, 0.1667, 0.1074], ["Ga", 0.5, 0.5, 0.1074], ["Ga", 0.6667, 0.8333, 0.1074], ["Ga", 0.5, 0.0, 0.1074], ["Ga", 0.6667, 0.3333, 0.1074], ["Ga", 0.8333, 0.6667, 0.1074], ["Ga", 0.8333, 0.1667, 0.1074], ["N", 0.1667, 0.6667, 0.1206], ["N", 0.3333, 1.0, 0.1206], ["N", 0.1667, 0.1667, 0.1206], ["N", 0.3333, 0.5, 0.1206], ["N", 0.5, 0.8333, 0.1206], ["N", 0.5, 0.3333, 0.1206], ["N", 0.6667, 0.6667, 0.1206], ["N", 0.8333, 1.0, 0.1206], ["N", 0.6667, 0.1667, 0.1206], ["N", 0.8333, 0.5, 0.1206], ["N", 0.0, 0.8333, 0.1206], ["N", 1.0, 0.3333, 0.1206], ["Ga", 0.1667, 0.6667, 0.161], ["Ga", 0.3333, 1.0, 0.161], ["Ga", 0.1667, 0.1667, 0.161], ["Ga", 0.3333, 0.5, 0.161], ["Ga", 0.5, 0.8333, 0.161], ["Ga", 0.5, 0.3333, 0.161], ["Ga", 0.6667, 0.6667, 0.161], ["Ga", 0.8333, 1.0, 0.161], ["Ga", 0.6667, 0.1667, 0.161], ["Ga", 0.8333, 0.5, 0.161], ["Ga", 0.0, 0.8333, 0.161], ["Ga", 1.0, 0.3333, 0.161], ["N", 0.0, 0.5, 0.1743], ["N", 0.1667, 0.8333, 0.1743], ["N", 0.0, 0.0, 0.1743], ["N", 0.1667, 0.3333, 0.1743], ["N", 0.3333, 0.6667, 0.1743], ["N", 0.3333, 0.1667, 0.1743], ["N", 0.5, 0.5, 0.1743], ["N", 0.6667, 0.8333, 0.1743], ["N", 0.5, 0.0, 0.1743], ["N", 0.6667, 0.3333, 0.1743], ["N", 0.8333, 0.6667, 0.1743], ["N", 0.8333, 0.1667, 0.1743], ["Ga", 0.0, 0.5, 0.2147], ["Ga", 0.1667, 0.8333, 0.2147], ["Ga", 0.0, 0.0, 0.2147], ["Ga", 0.1667, 0.3333, 0.2147], ["Ga", 0.3333, 0.6667, 0.2147], ["Ga", 0.3333, 0.1667, 0.2147], ["Ga", 0.5, 0.5, 0.2147], ["Ga", 0.6667, 0.8333, 0.2147], ["Ga", 0.5, 0.0, 0.2147], ["Ga", 0.6667, 0.3333, 0.2147], ["Ga", 0.8333, 0.6667, 0.2147], ["Ga", 0.8333, 0.1667, 0.2147], ["N", 0.1667, 0.6667, 0.228], ["N", 0.3333, 1.0, 0.228], ["N", 0.1667, 0.1667, 0.228], ["N", 0.3333, 0.5, 0.228], ["N", 0.5, 0.8333, 0.228], ["N", 0.5, 0.3333, 0.228], ["N", 0.6667, 0.6667, 0.228], ["N", 0.8333, 1.0, 0.228], ["N", 0.6667, 0.1667, 0.228], ["N", 0.8333, 0.5, 0.228], ["N", 0.0, 0.8333, 0.228], ["N", 1.0, 0.3333, 0.228], ["H", 0.3333, 1.0, 0.249], ["H", 0.1667, 0.1667, 0.249], ["H", 0.3333, 0.5, 0.249], ["H", 0.5, 0.8333, 0.249], ["H", 0.6667, 0.6667, 0.249], ["H", 0.6667, 0.1667, 0.249], ["H", 0.8333, 0.5, 0.249], ["H", 0.0, 0.8333, 0.249], ["H", 1.0, 0.3333, 0.249], ["O", 0.7305, 0.9006, 0.7496], ["O", 0.1079, 0.4205, 0.8916], ["P", 0.7578, 0.0114, 0.7286], ["O", 0.1176, 0.99, 0.892], ["Y", 0.6944, 0.8876, 0.906], ["O", 0.5405, 0.8609, 0.6571], ["O", 0.3444, 0.4327, 0.8887], ["P", 0.5011, 0.9714, 0.8525], ["O", 0.4727, 0.5674, 0.804], ["O", 0.8064, 0.3405, 0.7516], ["O", 0.027, 0.0419, 0.9633], ["O", 0.1126, 0.893, 0.6662], ["O", 0.6878, 0.287, 0.8826], ["O", 0.0051, 0.5165, 0.6167], ["P", 0.7449, 0.6648, 0.8583], ["O", 0.6655, 0.9242, 0.7014], ["O", 0.0071, 0.4395, 0.8384], ["O", 0.0842, 0.6532, 0.6595], ["O", 0.2309, 0.6389, 0.8187], ["P", 0.1417, 0.4765, 0.8254], ["P", 0.212, 0.7622, 0.832], ["O", 0.6222, 0.0627, 0.8328], ["O", 0.145, 0.8059, 0.8093], ["O", 0.1323, 0.2158, 0.8726], ["P", 0.1453, 0.0817, 0.7655], ["O", 0.2345, 0.4429, 0.8464], ["P", 0.1583, 0.1767, 0.954], ["O", 0.3057, 0.6933, 0.9608], ["O", 0.705, 0.3303, 0.614], ["P", 0.8272, 0.9952, 0.6263], ["O", 0.1467, 0.7205, 0.8595], ["O", 0.1406, 0.6645, 0.92], ["O", 0.5352, 0.8919, 0.8723], ["O", 0.5426, 0.1982, 0.7572], ["P", 0.72, 0.4477, 0.6329], ["O", 0.7014, 0.3632, 0.9626], ["O", 0.6545, 0.0744, 0.7381], ["P", 0.5385, 0.2038, 0.8874], ["O", 0.3231, 0.5395, 0.6567], ["O", 0.1386, 0.0274, 0.7961], ["P", 0.4307, 0.8559, 0.6357], ["O", 0.3331, 0.3184, 0.6536], ["O", 0.1567, 0.1933, 0.9219], ["O", 0.5943, 0.5868, 0.7597], ["P", 0.2335, 0.7533, 0.9426], ["O", 0.8053, 0.0146, 0.8097], ["P", 0.839, 0.4923, 0.9522], ["O", 0.4171, 0.1522, 0.6689], ["O", 0.4519, 0.2849, 0.8842], ["P", 0.4422, 0.2037, 0.7793], ["O", 0.9633, 0.9984, 0.6187], ["O", 0.0626, 0.9853, 0.7441], ["O", 0.1506, 0.4018, 0.7997], ["P", 0.0372, 0.8777, 0.8103], ["O", 0.1712, 0.8209, 0.9612], ["O", 0.9189, 0.0503, 0.9005], ["O", 0.4569, 0.5043, 0.6172], ["Y", 0.9804, 0.5453, 0.8857], ["O", 0.7455, 0.7629, 0.8799], ["O", 0.2921, 0.176, 0.962], ["P", 0.1693, 0.3669, 0.7674], ["O", 0.573, 0.5226, 0.8635], ["O", 0.8437, 0.6264, 0.963], ["O", 0.5578, 0.8783, 0.7953], ["P", 0.6738, 0.017, 0.8044], ["O", 0.5815, 0.3942, 0.6486], ["O", 0.676, 0.1227, 0.6706], ["O", 0.8962, 0.1235, 0.7215], ["O", 0.0058, 0.392, 0.6621], ["P", 0.0685, 0.0877, 0.8967], ["O", 0.3098, 0.1612, 0.7603], ["P", 0.691, 0.2026, 0.7569], ["O", 0.6895, 0.9994, 0.9762], ["O", 0.4991, 0.9879, 0.618], ["O", 0.9648, 0.483, 0.9641], ["O", 0.4787, 0.14, 0.9165], ["O", 0.8348, 0.4803, 0.6546], ["O", 0.8341, 0.6012, 0.8649], ["O", 0.6992, 0.1492, 0.7874], ["P", 0.5533, 0.6246, 0.936], ["O", 0.3182, 0.8541, 0.6551], ["P", 0.3257, 0.4419, 0.6369], ["O", 0.1583, 0.3075, 0.9643], ["P", 0.4245, 0.2488, 0.648], ["O", 0.3961, 0.1983, 0.6176], ["O", 0.4782, 0.5374, 0.9612], ["P", 0.4931, 0.0232, 0.9337], ["O", 0.1941, 0.3595, 0.618], ["O", 0.4803, 0.0574, 0.9631], ["O", 0.4238, 0.1231, 0.8043], ["O", 0.8025, 0.985, 0.6583], ["P", 0.9906, 0.499, 0.6483], ["P", 0.1923, 0.3748, 0.8761], ["O", 0.3692, 0.8818, 0.8341], ["O", 0.7285, 0.697, 0.8294], ["P", 0.4897, 0.4413, 0.888], ["Y", 0.7079, 0.7795, 0.7875], ["O", 0.113, 0.206, 0.7713], ["O", 0.9235, 0.7963, 0.7902], ["O", 0.4821, 0.6771, 0.917], ["O", 0.6214, 0.0278, 0.9232], ["O", 0.1032, 0.4175, 0.749], ["O", 0.3305, 0.4267, 0.7629], ["O", 0.828, 0.1271, 0.6161], ["O", 0.7566, 0.581, 0.6165], ["O", 0.8441, 0.4922, 0.9212], ["O", 0.7013, 0.8612, 0.6148], ["P", 0.478, 0.4952, 0.7786], ["P", 0.1563, 0.8124, 0.6499], ["O", 0.3602, 0.8828, 0.9254], ["O", 0.6983, 0.7452, 0.9416], ["O", 0.1457, 0.8177, 0.6182], ["O", 0.3685, 0.7273, 0.6174], ["O", 0.5578, 0.4961, 0.9163], ["P", 0.672, 0.9906, 0.6726], ["O", 0.0197, 0.8985, 0.8394], ["O", 0.4594, 0.0761, 0.8667], ["O", 0.4937, 0.3616, 0.7861]]}, "definitions": "The barrier for holes is the channel's valence edge less the insulator's, and that for electrons is the insulator's conduction edge less the channel's. By our own rule, the glass's valence edge passes over one filled level for every 20 anions, which in oxides usually puts it 0.2 to 0.7 eV under the highest, and with nitrogen can put it further. Its conduction edge passes over up to as many empty levels that are spread over fewer than ten atoms.", "run_times": ["r²SCAN and HSE06 on the channel's crystal (4 atoms): 11 s on 16 vCPUs (Intel Xeon).", "melt, quench and vibrations of the glass with PET-MAD, 6 runs (109 atoms): 833 to 933 s each on 4 vCPUs (Intel Xeon).", "r²SCAN relaxation of the glass in the DFT code, 6 runs (109 atoms): 561 to 1,799 s each on 16 vCPUs (AMD EPYC, Intel Xeon).", "levels of the glass in the DFT code, once with HSE06 and twice with dielectric-dependent PBE0, 6 runs (109 atoms): 258 to 382 s each on 16 vCPUs (AMD EPYC, Intel Xeon).", "melt and quench of the insulator on the channel with PET-MAD, 10 runs (286 atoms): 1,004 to 1,960 s each on 16 vCPUs (AMD EPYC, Intel Xeon).", "r²SCAN relaxation of the stack in the DFT code, 10 runs (376 atoms): 551 to 1,233 s each on 16 vCPUs (AMD EPYC, Intel Xeon)."]}